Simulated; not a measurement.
{"formula": "SrAlSiH", "space_group": "P3m1", "property": "Bader charges", "method": {"name": "r²SCAN, with Bader's analysis of the density", "program": "our DFT code", "known_error": "In our tests on over 100 crystals, our DFT code's and VASP's mean charges of an element differed by 0.01 e in the median, and by about 0.3 e at most, in perchlorates, where our DFT code's match a calculation with all the electrons."}, "notes": ["A Bader charge is not an oxidation state: in a salt it's usually smaller, and in an alloy it also counts how the atoms share the space.", "Our own script averages the atoms' charges, and gives any maximum of the density on a bond between two like atoms of a non-metal or metalloid to those atoms."], "structure": {"cell": {"a": 4.217, "c": 4.973}, "sites": [["Sr", "1a", 0, 0, 0], ["Al", "1b", "1/3", "2/3", 0.459], ["Si", "1c", "2/3", "1/3", 0.5534], ["H", "1b", "1/3", "2/3", 0.1099]], "relaxed_in": "r²SCAN", "starting_structure": "a calculated one from the Materials Project"}, "values": {"mean_charges_e": {"Sr": 1.42, "Al": 1.85, "Si": -2.43, "H": -0.85}, "mean_basin_volumes_Å3": {"Sr": 19.1, "Al": 8.3, "Si": 38.9, "H": 10.3}}, "ground_state": {"method": "r²SCAN", "program": "our DFT code", "energy_above_hull_meV_per_atom": 0, "magnetic_order": "none"}, "notes_on_the_results": {"notes": ["The remaining notes are on the crystal's structure and ground state.", "At its size, the gap in r²SCAN is typically 20 to 40% too narrow, by our tests, and can be under half the real one."]}, "run_times": {"this_property": ["Our DFT code, r²SCAN single point with Bader charges (4 atoms, 486 k-points): 6 s on 4 vCPUs (AMD EPYC)."]}}